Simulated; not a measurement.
{"formula": "Hf2VRu5B2", "space_group": "P4/mbm", "property": "plasma frequency and Fermi velocity", "method": {"name": "r²SCAN", "program": "The DFT code and BoltzTraP2 26.3.1", "known_error": "In our tests on 28 metals, its plasma frequencies missed the measured ones by 13% in the median and were mostly too high, most of all in the magnets Fe and FeSn, at 1.7 and 2.6 times the measured."}, "notes": ["BoltzTraP2 interpolated the bands from 220 irreducible k-points. The sums over the Fermi surface are at 300 K, without spin–orbit coupling. The plasma frequency is Drude's, unscreened. All electrons are taken to have one mean free path λ, which isn't calculated. Correlations that make electrons heavier are left out."], "structure": {"cell": {"a": 9.287, "c": 3.045}, "sites": [["Hf", "4g", 0.1758, 0.6758, 0], ["V", "2a", 0, 0, 0], ["Ru", "2c", 0, 0.5, 0.5], ["Ru", "8j", 0.0694, 0.2131, 0.5], ["B", "4g", 0.3767, 0.8767, 0]], "relaxed_in": "r²SCAN", "starting_structure": "a calculated one from the Alexandria database"}, "values": {"plasma_frequency_eV": 2.68, "rms_fermi_velocity_1e5_m_per_s": 3.32, "resistivity_times_mean_free_path_1e-16_ohm_m2": 24.5, "lowest_plasma_frequency_eV": 2.58, "highest_plasma_frequency_eV": 2.87, "resistivity_times_mean_free_path_along_best_axis_1e-16_ohm_m2": 20.3, "resistivity_times_mean_free_path_along_worst_axis_1e-16_ohm_m2": 27.2}, "ground_state": {"method": "r²SCAN", "program": "dft", "energy_above_hull_meV_per_atom": 0, "magnetic_order": "none"}, "notes_on_the_results": {"notes": ["The plasma frequency is 2.58 eV in the ab plane and 2.87 along c, with a root mean square of 2.68. On their own k-mesh, these sums have 0.33 states per eV and atom at the Fermi level.", "The resistivity times λ is 27.2 × 10⁻¹⁶ Ω m² in the ab plane and 20.3 along c, with a harmonic mean of 24.5."]}, "run_times": {"this_property": ["r²SCAN single point with band energies, 5 runs (20 atoms, 162 k-points): from 11 s (bands at 96 k-points) to 40 s (bands at 320 k-points) on 16 vCPUs, summing to 2.3 min.", "BoltzTraP2, band interpolation and Boltzmann transport, 3 runs (20 atoms): from 3 s (11 bands, 45 irreducible k-points) to 5 s (11 bands, 96 irreducible k-points) on 4 vCPUs (Intel Xeon), summing to 11 s.", "Together these used 38 vCPU-minutes."]}}